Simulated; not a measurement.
{"formula": "ZnInAsTe", "space_group": "R3m", "property": "point defect", "of": {"defect": "As on Te's site"}, "method": {"name": "DD-RSH-CAM supercell at one k-point, with the atoms held where r²SCAN+rVV10 left them after a search in PBEsol, and corrected for its size", "program": "VASP 6.6.1, with our DFT code for the band gap and the permittivities, and pydefect 0.10.1 for the correction", "known_error": "This sort of defect wasn't checked systematically, but donors' levels deeper than 0.1 eV were 0.4 eV from measured ones on average, and anion vacancies' 0.2 eV."}, "notes": ["Charges from +1 to −1 were calculated, in a supercell of 48 atoms whose images lie 11.4 Å apart. There, at one mean-value k-point, away from Γ, VASP relaxed nine defect structures with PBEsol, and then, with r²SCAN+rVV10, the best at each charge that the defect held. A relaxation stops, often at its first step in the second functional, once it is predicted to gain under 4 meV more in the first or 8 meV in the second, and that gain is counted. One that runs out of steps may have up to 50 meV left. The size correction (after Kumagai and Oba) uses a static permittivity of 12.9.", "Only the nearest neighbours are listed, so longer bonds may be left out.", "A shallow level's depth isn't the hybrid's own, since the model takes its mass and permittivity from the study in r²SCAN.", "The remaining notes are on the crystal's structure and ground state.", "Without spin–orbit coupling, a narrow gap in r²SCAN+rVV10 of a compound of Sb, Te, Hg or Tl can be too wide as well as too narrow.", "With spin–orbit coupling a gap in r²SCAN+rVV10 is usually too narrow, so it needn't be nearer the real one than the gap without."], "caution": "Some of these results are doubtful; see the notes after them.", "values": {"host_band_gap_eV": 1.21, "stable_charges": [0, -1], "transition_levels": [{"charges": "0/-1", "above_valence_band_eV": 0.04, "below_conduction_band_eV": 1.18, "kind": "shallow acceptor"}]}, "structure": {"cell": {"a": 4.303, "c": 21.095}, "sites": [["Zn", "3a", 0, 0, 0], ["In", "3a", 0, 0, 0.4875], ["As", "3a", 0, 0, 0.1149], ["Te", "3a", 0, 0, 0.6227]], "relaxed_in": "r²SCAN+rVV10", "starting_structure": "a calculated one, made by putting other elements into a structure from the Materials Project or the Crystallography Open Database and relaxing it with the learned potential PET-OMat"}, "ground_state": {"method": "r²SCAN+rVV10", "program": "our DFT code", "energy_above_hull_meV_per_atom": 10, "magnetic_order": "none"}, "notes_on_the_results": {"notes": ["VASP then ran DD-RSH-CAM on two of the defect's structures and on the perfect cell, with the atoms held. Those are the states that were stable in r²SCAN or might become so, and the hybrid hasn't tested any other charge. The valence-band top is the perfect cell's highest level, moved by r²SCAN's step from its k-point to the true top, and the gap of 1.2 eV is DD-RSH-CAM's by our DFT code. These values leave out spin–orbit coupling, which narrows the ground state's gap by 0.19 eV. DD-RSH-CAM's share of exact exchange falls from 100% at short range to 10% at long range, which is the inverse of the crystal's electronic permittivity, and is half way between at 0.4 Å.", "As the Fermi level rises through the gap, the defect's charge goes from 0 to −1. (0/−1) is shallow: no deeper state of its hole was found, and a hydrogen-like model with a calculated band mass of 0.43 free-electron masses binds it by roughly 0.035 eV. No positive state was found to be stable in the gap.", "Counting from the valence-band top, the study from r²SCAN+rVV10's energies, in HSE06's gap of 1.0 eV, has (0/−1) shallow, about 0.035 eV from the valence-band top by a hydrogen-like model.", "At a charge of −1, it has 3 Zn at 2.42 Å and 1 In at 2.61 Å, where Te had 3 Zn at 2.65 Å and 1 In at 2.85 Å.", "In DD-RSH-CAM some of the charge is in a band at a charge of 0, so that state is left out.", "These further numbers aren't settled. A state at a charge of 0 isn't counted, since some of the charge is in a band. If it is counted, then by DD-RSH-CAM's own states, at 0 and −1, (0/−1) lies 0.29 eV above the valence-band top. The energy of so spread a hole depends on the cell. At its one k-point, the perfect crystal's highest filled level lies 0.09 eV below the valence-band top, and the hole gains up to 0.17 eV by exchange with itself."]}, "run_times": {"this_property": ["Our DFT code, r²SCAN DFPT permittivity and Born charges with their ground state (4 atoms, 392 k-points, further k-points of its own for the field's response): 95 s on 4 vCPUs (AMD EPYC 9R45).", "Our DFT code, RPA@r²SCAN dielectric matrix at one q-point with its ground state (4 atoms, 4 k-points, 1,012 empty bands, 150 eV screening cutoff): 5 s on 16 vCPUs (AMD EPYC).", "Our DFT code, DD-RSH-CAM single point (4 atoms, 196 k-points): 34 s on 16 vCPUs (AMD EPYC).", "Our DFT code, DD-RSH-CAM's screened stand-in single point with band energies (4 atoms, 196 k-points, bands at 2 k-points): 59 s on 16 vCPUs (AMD EPYC).", "Our DFT code, r²SCAN single point, 2 runs (4 atoms): 5 s (108 k-points) and 6 s (392 k-points) on 4 vCPUs.", "Our DFT code, r²SCAN single point with band energies, 5 runs (4 atoms, 196 k-points): from 7 s (bands at 4 k-points) to 19 s (bands at 150 k-points) on 4 vCPUs, summing to 52 s.", "Our DFT code, HSE06 single point with band energies (4 atoms, 196 k-points, bands at 2 k-points): 53 s on 16 vCPUs (AMD EPYC).", "Our DFT code, r²SCAN DFPT Γ-point phonons, permittivity and Born charges with their ground state (4 atoms, 392 k-points, further k-points of its own for the field's response): 73 s on 16 vCPUs (AMD EPYC).", "pydefect, finite-size charge corrections, 9 runs: 2 s each on 4 vCPUs, summing to 18 s.", "Its runs, timed or not, include those on the perfect crystal, and the semilocal search for the defect's structures."]}}